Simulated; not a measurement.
{"material": "A free film of anatase (I4₁/amd) TiO2 with (110) faces, 10 layers of cations thick, at its crystal's own lattice, bare", "series": ["A free film of anatase (I4₁/amd) TiO2 with (110) faces, at its crystal's own lattice, bare. What changes is the thickness."], "method": "Plane-wave PAW DFT in VASP 6.6.1, with static nuclei and a 600 eV cutoff, on a neutral periodic film of Ti10O20 with 14 Å of vacuum and a dipole correction. It was cut from the crystal's r²SCAN+rVV10 structure (indexed on a cell of 3.775, 3.775 and 9.530 Å at 90.0°, 90.0° and 90.0°), with a face of 5.338 × 5.462 Å at 60.7°. Energies are on a 3×3 k-mesh. Levels are on a 2×2 one with Γ, which can miss a band's edge, and so are HSE06's energies, as differences from r²SCAN+rVV10's. One-shot HSE06 is HSE06's energy and levels on r²SCAN+rVV10's orbitals, without self-consistency. There is no vibrational energy, substrate or electrode. The learned potential PET-MAD, with an electrostatic term of ours, relaxed 173 arrangements of a face on 1 cut between the layers of cations, with the inside held, and then 10 whole films. With its steps, r²SCAN+rVV10 relaxed 2 structures, and this is the lowest that keeps the phase. The others ended +0.00 eV from it. No larger cell was searched, and no other phase unless the film fell into it. Every atom was free, with no symmetry. The other functionals' values are single points on that structure and on its crystal's. By our own marks, a film keeps its phase if at most a twentieth of its middle layers' bonds break, as few are new, and as vectors they lie within 0.35 Å of the crystal's on average. A bond that moves by over 1.2 Å counts as broken.", "known_errors": ["r²SCAN+rVV10's bare surface energies, as means over Wulff shapes, against 17 measured on oxides, nearly all by calorimetry on powders: 28% off on average (our mark is 25%), and 7 are too large in size; the changes between them are 79% off (mark 50%), and 37 of 49 go the right way. This missed our marks. The measurements disagree too: monoclinic ZrO2 has 3.45 J/m² by its heat of solution (Radha et al., 2009), and 1.93 by that of adsorbing water (Drazin and Castro, 2015).", "r²SCAN+rVV10's shifts of the outer atoms, against 18 from diffraction on TiO2, Al2O3, MgO and ZnO: 64% off on average (our mark is 40%), and 12 are too large in size; 16 of 18 have the right sign. This missed our marks.", "The crystals' ionisation energies in HSE06, one-shot or self-consistent, against 9 from photoemission on oxides and GaN: 7% off on average (our mark is 10%), and 3 are too large in size; the changes between them are 71% off (mark 50%), and 24 of 27 go the right way. This missed our marks.", "A search with twice the effort, from another seed, found a lower form, by over 0.02 J/m², in 0 of 40 bare films that keep their phase. The largest gain was 0.00 J/m², or 0% of their mean surface energy.", "The records give the forms so found, but a film with no such start may have missed as much.", "In PBEsol, Quantum ESPRESSO's energies for each area differ from VASP's by 1.1% on average, in 82 of our bare films.", "On average over the 83 of our bare TiO2 films that had both, one-shot HSE06 differs from self-consistent HSE06 by 1.2% in the energy for each area, -0.04 eV (-0.4%) in the ionisation energy and +0.40 eV (+10.1%) in the gap.", "All these functionals put the anatase, brookite and α-PbO₂-type crystals under rutile, but calorimetry has the first two 27 and 7 meV per cation over it (Ranade et al., 2002), so comparisons of TiO2's phases are biased against rutile."], "thickness_at_the_crystal's_density_nm": 1.33, "r²SCAN+rVV10_phase": "Of the 36 bonds that its middle has as cut, it has broken 0, and it has made 0 new. As vectors they lie 0.13 Å from the crystal's. The coordination there is 5.9. So it keeps its phase.", "energies": {"about": "The film's energy over that of its crystal, for the area of its two faces, so it's their mean.", "surface_energy_J_per_m2": {"r²SCAN+rVV10": 1.511, "r²SCAN": 1.321, "PBEsol": 1.188, "LDA": 1.419, "one-shot HSE06": 1.21, "HSE06": 1.222, "spread_as_percent_of_the_main_value": 21}, "the_compound's_usual_phase": "rutile (P4₂/mnm)", "the_film's_energy_over_that_phase's_crystal_meV_per_cation": {"r²SCAN+rVV10": 475.6, "r²SCAN": 377.0, "PBEsol": 313.7, "LDA": 414.7, "one-shot HSE06": 293.7, "HSE06": 296.3}, "its_own_crystal's_part_of_that_meV_per_cation": {"r²SCAN+rVV10": -4.3, "r²SCAN": -42.5, "PBEsol": -63.4, "LDA": -35.8, "one-shot HSE06": -90.5, "HSE06": -91.7}}, "r²SCAN+rVV10_stress": {"about": "The film's stress beyond its crystal's, as the mean of its two faces. It's positive where a face would shrink, and x is along the cell's first axis.", "surface_stress_N_per_m": {"xx": -1.31, "yy": 0.77, "xy": -0.94}}, "levels_eV": {"the_top's_vacuum_over_the_bottom's": {"r²SCAN+rVV10": 0.0, "r²SCAN": 0.0, "PBEsol": 0.0, "LDA": 0.0, "HSE06": 0.0}, "about_the_edges": "Against the vacuum beside each face. The film's own edges are its last filled and first empty levels, wherever in the film they lie. The crystal's edges are those of the bulk, placed by the mean potential at the middle layers' cations, so they leave out surface states and confinement.", "the_film's_own_edges": {"r²SCAN+rVV10": {"top": {"ionisation_energy": 7.29, "electron_affinity": 4.49}, "bottom": {"ionisation_energy": 7.29, "electron_affinity": 4.49}, "gap": 2.8}, "one-shot HSE06": {"top": {"ionisation_energy": 7.98, "electron_affinity": 3.64}, "bottom": {"ionisation_energy": 7.98, "electron_affinity": 3.64}, "gap": 4.34}, "HSE06": {"top": {"ionisation_energy": 8.0, "electron_affinity": 4.05}, "bottom": {"ionisation_energy": 8.0, "electron_affinity": 4.05}, "gap": 3.95}}, "the_crystal's_edges": {"r²SCAN+rVV10": {"top": {"ionisation_energy": 7.27, "electron_affinity": 4.74}, "bottom": {"ionisation_energy": 7.27, "electron_affinity": 4.73}, "gap": 2.53}, "one-shot HSE06": {"top": {"ionisation_energy": 7.97, "electron_affinity": 3.91}, "bottom": {"ionisation_energy": 7.96, "electron_affinity": 3.9}, "gap": 4.06}, "HSE06": {"top": {"ionisation_energy": 8.0, "electron_affinity": 4.32}, "bottom": {"ionisation_energy": 8.0, "electron_affinity": 4.32}, "gap": 3.68}}}, "r²SCAN+rVV10_structure": {"about": "Coordinations are Hoppe's effective ones, with their weighted bond lengths. An anion's charge is Bader's, with its hydrogens'. A face's anions are those down to 1.2 Å under its outer layer of cations.", "space_group_within_0.05_A": "Pc", "its_cut_leaves_two_like_faces": true, "the_crystal": {"coordination": 6.0, "bond_A": 1.945, "bader_charge_e": 2.36, "anions": ["4 O on 3 cations at 1.95 Å, -1.18 e"]}, "layers_of_cations_from_the_top": {"coordination": [4.0, 5.4, 5.8, 5.9, 5.9, 5.9, 5.9, 5.8, 5.4, 4.0], "bond_A": [1.812, 1.958, 1.93, 1.949, 1.942, 1.942, 1.949, 1.93, 1.958, 1.812], "bader_charge_e": [2.21, 2.28, 2.35, 2.35, 2.35, 2.35, 2.35, 2.35, 2.28, 2.21]}, "spacings_between_them_A": [0.772, 1.687, 1.105, 1.521, 1.171, 1.521, 1.105, 1.687, 0.773], "their_changes_from_the_crystal's_percent": [-42.1, 26.4, -17.2, 13.9, -12.2, 13.9, -17.2, 26.4, -42.1], "each_face's_anions_and_any_foreign_ones_inside": {"top": ["2 O on 2 cations at 1.85 Å, -1.08 e", "1 O on 3 cations at 1.95 Å, -1.17 e"], "bottom": ["2 O on 2 cations at 1.85 Å, -1.08 e", "1 O on 3 cations at 1.95 Å, -1.17 e"]}, "cell_A": [[5.338, 0.0, 0.0], [2.669, 4.765, 0.0], [0.0, 0.0, 26.5]], "fractional_positions": {"O": "0.6373 0.1297 0.7356; 0.3073 0.8708 0.7265; 0.7664 0.5670 0.6826; 0.3262 0.4153 0.6663; 0.2005 0.0837 0.6281; 0.7919 0.9106 0.6279; 0.7745 0.4204 0.5779; 0.1885 0.5907 0.5713; 0.2930 0.9239 0.5273; 0.7063 0.0924 0.5246; 0.7064 0.5924 0.4754; 0.2931 0.4238 0.4726; 0.1885 0.0907 0.4286; 0.7744 0.9203 0.4220; 0.7916 0.4107 0.3721; 0.2002 0.5837 0.3718; 0.3253 0.9155 0.3335; 0.7655 0.0671 0.3174; 0.3072 0.3709 0.2733; 0.6374 0.6297 0.2644", "Ti": "0.5100 0.4957 0.7139; 0.5037 0.9973 0.6848; 0.0022 0.4987 0.6211; 0.9947 0.0038 0.5795; 0.4945 0.5062 0.5221; 0.4946 0.0063 0.4779; 0.9944 0.5036 0.4205; 0.0020 0.9987 0.3788; 0.5032 0.4973 0.3152; 0.5095 0.9957 0.2860"}}, "run_times": ["a crystal's r²SCAN+rVV10 relaxation in VASP, with steps from PET-MAD, 2 runs (6 atoms): 218 to 370 s each on 8 vCPUs (AMD EPYC, Intel Xeon).", "a search of the faces with the learned potential PET-MAD, 2 runs (30 atoms): 82 to 164 s each on 16 vCPUs (AMD EPYC, Intel Xeon).", "a film's r²SCAN+rVV10 relaxation in VASP, with steps from PET-MAD, 2 runs (30 atoms): 609 to 1,163 s each on 16 vCPUs (AMD EPYC, Intel Xeon).", "a film's single points in VASP, in r²SCAN+rVV10, r²SCAN, PBEsol and the LDA, with Bader's charges by critic2 (30 atoms): 708 s on 16 vCPUs (AMD EPYC).", "a film's one-shot HSE06 single point in VASP, after one in r²SCAN+rVV10 (30 atoms): 415 s on 16 vCPUs (Intel Xeon).", "a film's HSE06 single point in VASP, after one in r²SCAN+rVV10 (30 atoms): 3,653 s on 16 vCPUs (AMD EPYC).", "a crystal's single points in VASP, in r²SCAN+rVV10, r²SCAN, PBEsol and the LDA, with Bader's charges by critic2, 3 runs (6 atoms): 147 to 302 s each on 8 vCPUs (AMD EPYC).", "a crystal's one-shot HSE06 single point in VASP, after one in r²SCAN+rVV10, 3 runs (6 atoms): 56 to 351 s each on 8 vCPUs (AMD EPYC).", "a crystal's HSE06 single point in VASP, after one in r²SCAN+rVV10 (6 atoms): 639 s on 8 vCPUs (AMD EPYC).", "a crystal's HSE06 single point in VASP, after one in r²SCAN+rVV10 (6 atoms): 1,172 s on 16 vCPUs (AMD EPYC).", "a crystal's HSE06 single point in VASP, after one in r²SCAN+rVV10 (6 atoms): 2,179 s on 32 vCPUs (AMD EPYC).", "a crystal's r²SCAN+rVV10 relaxation in VASP, with steps from PET-MAD, 2 runs (12 to 24 atoms): 394 to 976 s each on 16 vCPUs (AMD EPYC, Intel Xeon)."]}